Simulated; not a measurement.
{"formula": "Cd3ZnTe4", "space_group": "I-42m", "property": "point defect", "of": {"defect": "Cd on Zn's site"}, "method": {"name": "HSE06 supercell at one k-point, with the atoms held where r²SCAN+rVV10 left them after a search in PBEsol, and corrected for its size", "program": "VASP 6.6.1, with our DFT code for the band gap and the permittivities, and pydefect 0.10.1 for the correction", "known_error": "This sort of defect wasn't checked systematically, but donors' levels deeper than 0.1 eV were 0.3 eV from measured ones on average, and anion vacancies' 0.5 eV."}, "notes": ["Charges from +2 to −2 were calculated, in a supercell of 48 atoms whose images lie 12.0 Å apart. There, at one mean-value k-point, away from Γ, VASP relaxed 13 defect structures with PBEsol, and then, with r²SCAN+rVV10, the best at each charge that the defect held. A relaxation stops, often at its first step in the second functional, once it is predicted to gain under 4 meV more in the first or 8 meV in the second, and that gain is counted. One that runs out of steps may have up to 50 meV left. The size correction (after Kumagai and Oba) uses a static permittivity of 10.4 to 10.5 by axis.", "An electron that might trap itself beside it wasn't sought. Only the nearest neighbours are listed, so longer bonds may be left out.", "The remaining notes are on the crystal's structure and ground state.", "The gap in r²SCAN+rVV10 is typically 20 to 30% too narrow, by our tests.", "With spin–orbit coupling a gap in r²SCAN+rVV10 is usually too narrow, so it needn't be nearer the real one than the gap without."], "structure": {"cell": {"a": 6.409, "c": 12.79}, "sites": [["Cd", "2a", 0, 0, 0], ["Cd", "4d", 0, 0.5, 0.25], ["Zn", "2b", 0, 0, 0.5], ["Te", "8i", 0.2377, 0.2377, 0.3803]], "relaxed_in": "r²SCAN+rVV10", "starting_structure": "a calculated one from the Alexandria database"}, "values": {"host_band_gap_eV": 1.71, "stable_charges": [0], "transition_levels": []}, "ground_state": {"method": "r²SCAN+rVV10", "program": "our DFT code", "energy_above_hull_meV_per_atom": 4, "magnetic_order": "none"}, "notes_on_the_results": {"notes": ["VASP then ran HSE06 on one of the defect's structures and on the perfect cell, with the atoms held. Those are the states that were stable in r²SCAN or might become so, and the hybrid hasn't tested any other charge. The valence-band top is the perfect cell's highest level, moved by r²SCAN's step from its k-point to the true top, and the gap of 1.7 eV is HSE06's by our DFT code. These values leave out spin–orbit coupling, which narrows the ground state's gap by 0.27 eV.", "The defect is neutral at every Fermi level, with no level found in the gap. No positive state was found to be stable in the gap. No negative state was found to be stable in the gap.", "Counting from the valence-band top, the study from r²SCAN+rVV10's energies, in the same gap, has no level in the gap.", "At a charge of 0, it has 4 Te at 2.79 Å, where Zn had 4 Te at 2.64 Å."]}, "run_times": {"this_property": ["Our DFT code, r²SCAN single point, 2 runs (8 atoms): 5 s (32 k-points) and 12 s (147 k-points) on 4 vCPUs (Intel Xeon).", "Our DFT code, r²SCAN single point with band energies, 3 runs (8 atoms): from 6 s (32 k-points, bands at 3 k-points) to 19 s (32 k-points, bands at 39 k-points) on 4 vCPUs, summing to 40 s.", "Our DFT code, HSE06 single point (8 atoms, 75 k-points): 46 s on 16 vCPUs (Intel Xeon).", "Our DFT code, r²SCAN DFPT Γ-point phonons, permittivity and Born charges with their ground state (8 atoms, 5×5×5 k-mesh, 7×7×7 k-mesh for the density and further k-points of its own for the field's response): 4.1 min on 4 vCPUs (Intel Xeon 6975P-C).", "pydefect, finite-size charge corrections, 13 runs: 2 to 3 s each on 4 vCPUs (AMD EPYC), summing to 38 s.", "Its runs, timed or not, include those on the perfect crystal, and the semilocal search for the defect's structures."]}}